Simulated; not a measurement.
{"fragment": "Mo(CH3NCH2)(N(CH3)2)", "formula": "MoC4H11N2", "face": "Mo(110)", "about": "Part of a network of reactions for the thermal atomic layer deposition of Mo on itself. The slab was cut from the crystal at rev-vdW-DF2's lattice (a = 3.149 Å), and is 6.7 Å thick, with its lowest 50% of atoms held. In rev-vdW-DF2's tests of this slab with Cl, CO and an adatom, a finer k-mesh than the energies' moved an energy of adsorption by up to 0.03 eV (1.5%), a wider cell (where the site was the same) by 0.02 eV (0.8%), and more held layers by 0.02 eV (0.9%), where the percentages are of those energies' mean size. ", "method": "Plane-wave PAW DFT. rev-vdW-DF2 made the structures and vibrations, from starts that learned potentials proposed, and r²SCAN+rVV10, optB88-vdW and RPBE are single points on those structures. optB88-vdW is close kin to rev-vdW-DF2, so their agreement shows little, and RPBE has no dispersion, so it binds large fragments too weakly. A star marks what is adsorbed. Each fragment is alone in its cell on a clean face, where a film that grows is crowded and rough. Energies are electronic, with no zero-point energy unless they say so. The slab is Mo64, with its lowest 32 atoms held, in a cell of 1.12 nm² by 25 Å, with a dipole correction. Its k-mesh is 2×2 shifted for structures and 3×3 for energies, which are extrapolated from a Gaussian smearing of 0.2 eV. Each energy had a search for lower electronic states. rev-vdW-DF2's also tested for a magnet, and the other methods have spin only where it found one. Free molecules and solids were relaxed in rev-vdW-DF2 too, in cells and meshes of their own, and each method has one cutoff for them and the slab. Atoms count as bonded within 1.22 times the sum of their covalent radii plus 0.1 Å, and hollows of different stacking aren't told apart. Wavenumbers are with the slab held still, so by the reduced mass the stretch of a bond to one of its atoms is too low, by up to about half where that atom is much the lighter.", "search": "The learned potential PET-MAD relaxed 64 starts, which were made by docking it at random sites. It then tried 32 changes to the lowest. Another learned potential relaxed 96 more starts. DFT relaxed 2 of the proposed structures.", "known_errors": ["Against 9 binding energies of H, O and small molecules on Ru, Rh and Ir, derived from measurements, the mean absolute error was 0.33 eV (29% of the mean size) in rev-vdW-DF2, 0.49 (43%) in r²SCAN+rVV10, 0.33 (29%) in optB88-vdW and 0.29 (25%) in RPBE. In rev-vdW-DF2, all of them were too strong. RPBE's error is mostly that of NH₃ and two alkanes, which it binds too weakly or not at all. In rev-vdW-DF2, 7 differences between them of over 0.2 eV (0.61 on average) were 25% off, and 100% had the right sign. So rev-vdW-DF2 missed our pass mark (0.2 eV and 25%, with differences under 50% off and 85% right in sign). Trends between faces are barely tested. No measured case had a halogen, a precursor or a large ligand, or was on Mo or a compound.", "In all 26 whole reactions that were checked against tabulated enthalpies (of metal halides, carbonyls and RuO₄), all four methods put the way from the gaseous precursor to the film too far uphill, by a mean 1.6 to 1.9 eV a molecule (47% to 57% of the mean size). Their spread doesn't show this error, and how it's shared among the steps is unknown.", "A random 75 early fragments were searched again, about three times as hard and from another seed. In rev-vdW-DF2 that found a state over 0.1 eV lower (3% of a mean formation energy) in 6 of them, by at most 0.8 eV. The larger ones among them had had about 50 to 65 starts on PET-MAD, where later ones have 112."], "first_starts_that_became_something_else_on_PET-MAD": {"Mo(N(CH3)2)(CH3NCH)* + H*": 2, "Mo(N(CH3)2)* + CH3NCH2*": 1}, "formation_energy_eV": {"reaction": "Mo(solid) + 4 CH4(g) + 2 NH3(g) → Mo(CH3NCH2)(N(CH3)2)* + 5.5 H2(g)", "rev-vdW-DF2": 1.69, "r²SCAN+rVV10": 2.0, "optB88-vdW": 1.56, "RPBE": 4.12, "range": "2.56 eV, 109% of their mean size (0.44 eV without RPBE)", "signs": "agree"}, "in_rev-vdW-DF2": {"bonded": "Mo to 4 Mo; C to 3 Mo; H to 1 Mo; N to 1 Mo (×2)", "bonds_to_the_slab_Å": {"Mo1–Mo(s)": [2.4, 2.51, 2.88, 2.9], "C2–Mo(s)": [2.37, 2.42, 2.43], "H3–Mo(s)": [2.12], "N5–Mo(s)": [2.14], "N14–Mo(s)": [2.21]}, "own_bonds_Å": {"C2–H3": 1.14, "Mo1–N5": 2.13, "C2–N5": 1.45, "N5–C6": 1.47, "Mo1–N14": 2.15, "C10–N14": 1.48, "N14–C15": 1.48}, "bader_charge_e": -0.91, "bader_charges_e": {"Mo1": 0.52, "C2": -0.12, "N5": -1.1, "C6": 0.3, "C10": 0.29, "N14": -1.1, "C15": 0.29}, "work_function_eV": {"clean": 4.84, "with_it": 3.73}, "d_band_centre_of_the_bonded_atoms_when_clean_eV": -0.21, "largest_move_of_a_slab_atom_Å": 0.22, "wavenumbers_cm-1": "72 99 104 122 150 156 184 205 220 230 252 259 273 282 321 350 403 410 493 527 580 846 891 992 1028 1055 1075 1082 1091 1105 1146 1177 1188 1296 1364 1384 1387 1401 1417 1420 1422 1428 1430 2499 2770 2852 2855 2881 2902 2905 2942 2970 2980 2999", "poses_and_their_eV_above_it_on_the_structures_mesh": [["Mo to 4 Mo; C to 3 Mo; H to 1 Mo; N to 1 Mo (×2)", 0.0], ["Mo to 4 Mo; C to 2 Mo; H to 1 Mo; N to 1 Mo (×2)", 0.48]], "structure_Å": "Mo1 0.00 0.00 1.90; C2 1.48 -2.83 1.81; H3 0.48 -3.30 2.09; H4 2.27 -3.44 2.31; N5 1.54 -1.44 2.23; C6 2.52 -1.15 3.29; H7 2.17 -1.55 4.26; H8 3.50 -1.60 3.05; H9 2.66 -0.06 3.37; C10 -2.71 0.66 3.14; H11 -2.97 -0.31 2.68; H12 -3.62 1.30 3.15; H13 -2.41 0.48 4.19; N14 -1.62 1.32 2.39; C15 -1.24 2.53 3.14; H16 -0.38 3.02 2.67; H17 -2.08 3.25 3.15; H18 -0.99 2.28 4.19; Mo(s) 1.94 -1.21 0.14; Mo(s) 0.97 1.38 0.04; Mo(s) -0.93 -1.17 0.03; Mo(s) -1.83 1.46 0.20; Mo(s) 2.82 -3.77 0.03; Mo(s) 0.05 -3.71 0.05"}, "run_times": ["a search for a fragment's poses with the learned potential PET-MAD (82 atoms): 214 s on 16 vCPUs (AMD EPYC).", "relaxations with a learned potential, and not DFT (82 atoms): 17 s on one shared H100.", "rev-vdW-DF2 relaxation of a slab, 3 runs (64 to 82 atoms): 29 to 129 s each on 16 vCPUs (AMD EPYC).", "rev-vdW-DF2 single point on a slab, with a search for lower electronic states, 3 runs (64 to 82 atoms): 20 to 281 s each on 16 vCPUs (AMD EPYC).", "r²SCAN+rVV10 single point on a slab, with a search for lower electronic states, 2 runs (64 to 82 atoms): 135 to 166 s each on 16 vCPUs (AMD EPYC).", "optB88-vdW single point on a slab, with a search for lower electronic states, 2 runs (64 to 82 atoms): 41 to 53 s each on 16 vCPUs (AMD EPYC).", "RPBE single point on a slab, with a search for lower electronic states, 2 runs (64 to 82 atoms): 40 to 45 s each on 16 vCPUs (AMD EPYC).", "rev-vdW-DF2 force constants of an adsorbate by finite differences in the DFT code, 3 runs (82 atoms): 450 to 534 s each on 16 vCPUs (AMD EPYC)."]}